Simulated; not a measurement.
{"formula": "Zn4O(AsO4)2", "space_group": "P2_1/c", "property": "point defect", "of": {"defect": "Mo on As's site", "site": ["As", "4e", 0.3431, 0.5048, 0.7348]}, "method": {"name": "HSE06 supercell at one k-point, with the atoms held where r²SCAN left them after a search in PBEsol, and corrected for its size", "program": "VASP 6.6.1, with our DFT code for the band gap and the permittivities, and pydefect 0.10.1 for the correction"}, "notes": ["Charges from +1 to −1 were calculated, in a supercell of 120 atoms whose images lie 10.4 Å apart. There, at one mean-value k-point, away from Γ, VASP relaxed twelve defect structures with PBEsol, and then, with r²SCAN, the best at each charge that the defect held. A relaxation stops, often at its first step in the second functional, once it is predicted to gain under 4 meV more in the first or 8 meV in the second, and that gain is counted. One that runs out of steps may have up to 50 meV left. The size correction (after Kumagai and Oba) uses a static permittivity of 8.8 to 14.5 by axis. Of two sites it is on the one that is lowest at a charge of +1, by 0.04 eV in PBEsol. Its other charges were started only there, and on another site its levels may differ.", "VASP then ran HSE06 on four of the defect's structures and on the perfect cell, with the atoms held. Those are the states that were stable in r²SCAN or might become so, with any other spin that lay lowest in PBEsol but that neither of the two could hold, and the hybrid hasn't tested any other charge. The valence-band top is the perfect cell's highest level, moved by r²SCAN's step from its k-point to the true top, and the gap of 3.8 eV is HSE06's by our DFT code.", "Only the nearest neighbours are listed, so longer bonds may be left out.", "The remaining notes are on the crystal's structure and ground state.", "The gap of an oxide of Zn, Cd, In or tetravalent Sn in r²SCAN is often half the real one."], "caution": "Some of these results are doubtful; see the notes after them.", "values": {"host_band_gap_eV": 3.8, "stable_charges": [1, 0], "further_charges_may_be_stable": true, "transition_levels": [{"charges": "+1/0", "above_valence_band_eV": null, "below_conduction_band_eV": null}]}, "structure": {"cell": {"a": 9.798, "b": 8.184, "c": 10.41, "beta": 120.9}, "sites": [["Zn", "4e", 0.0162, 0.1927, 0.0059], ["Zn", "4e", 0.295, 0.7428, 0.9578], ["Zn", "4e", 0.3457, 0.1816, 0.5226], ["Zn", "4e", 0.3986, 0.0207, 0.8453], ["As", "4e", 0.0013, 0.5166, 0.2146], ["As", "4e", 0.3431, 0.5048, 0.7348], ["O", "4e", 0.022, 0.0001, 0.1363], ["O", "4e", 0.055, 0.6572, 0.8867], ["O", "4e", 0.1053, 0.1709, 0.4043], ["O", "4e", 0.1931, 0.5725, 0.2838], ["O", "4e", 0.2604, 0.6631, 0.6154], ["O", "4e", 0.278, 0.1799, 0.1547], ["O", "4e", 0.3246, 0.5244, 0.8869], ["O", "4e", 0.4545, 0.0147, 0.6927], ["O", "4e", 0.4947, 0.1742, 0.0087]], "relaxed_in": "r²SCAN", "starting_structure": "a measured one from the Crystallography Open Database"}, "ground_state": {"method": "r²SCAN", "program": "our DFT code", "energy_above_hull_meV_per_atom": 0, "magnetic_order": "none"}, "notes_on_the_results": {"notes": ["As the Fermi level rises through the gap, the defect's charge goes from +1 to 0. (+1/0) isn't settled: at a charge of 0, the study in r²SCAN, with self-interaction taken out, traps its electron, and the hybrid binds it less than that study does, and by under 0.6 eV if at all, on a structure from that study. Whatever that state's energy, the charges +1 and −1 cross 3.57 eV above the valence-band top and 0.23 eV below the conduction-band bottom, so the donor level is at least that deep. It isn't known whether the defect can turn negative.", "Counting from the valence-band top, the study from r²SCAN's energies, in the same gap, has (+1/0) at 3.00 eV. That study's energy at a charge of 0 isn't plain r²SCAN's, whose self-interaction tends to spread a carrier. The trapped electron's energy is taken from its orbital, as calculated in the same structure without that carrier.", "At a charge of +1, it has 4 O at 1.76 to 1.82 Å, where As had 4 O at 1.68 to 1.72 Å.", "At a charge of −1, HSE06 leaves a force of 0.8 eV/Å, net of any in the perfect cell, on an atom of a localised state that misses being stable by 0.04 eV, so that state might gain up to some tenths of an eV by relaxing. With self-interaction taken out, the study in r²SCAN traps an electron 0.80 eV from the conduction-band bottom, at a charge of 0. Methods can differ by half an eV or more on such a carrier, even on one structure.", "Where Mo has a partly filled d or f shell, its levels are less sure, since its structures and spins come from semilocal functionals, and a hybrid too can misplace such a shell. At a charge of −1 the extra electrons spread widely from each of the search's usual starting structures that settled in PBEsol, whose conduction band lies too low. So four distorted starting structures were relaxed again at a k-point where that band lies 0.78 eV higher. The lowest structure that kept those electrons localised was relaxed in r²SCAN at the usual k-point, and kept them there too.", "These further numbers aren't settled. A state at a charge of 0 isn't counted, since a carrier is bound less than in r²SCAN with its self-interaction taken out. If it is counted, then by HSE06's own states, at +1, 0 and −1, (+1/0) lies 0.50 eV below the conduction-band bottom.", "No starting structure put a second electron into the first one's distortion, so a state with two may lie lower than any here, which would deepen its level or add one.", "HSE06 often makes so wide a gap too narrow, by a few tenths of an eV or, in the widest, by over 2 eV, so levels may lie further from one edge or both than is given, and one just inside the true gap may be missed.", "Another form of this crystal is 1 meV per atom lower, so this one may be unstable to a distortion that this supercell can't hold."], "on_the_method": {"known_error": "Twenty donors' levels were 0.13 eV from measured ones on average, but the eight deeper than 0.1 eV were 0.3 off and the worst 1.2."}}, "run_times": {"this_property": ["Our DFT code, r²SCAN single point (60 atoms, 16 k-points): 12 s on 16 vCPUs (AMD EPYC).", "Our DFT code, HSE06 single point with band energies (60 atoms, 20 k-points, bands at 1 k-point): 49 min on 32 vCPUs (AMD EPYC).", "Our DFT code, r²SCAN single point with band energies (60 atoms, 36 k-points, bands at 4 k-points): 19 s on 16 vCPUs (AMD EPYC).", "Our DFT code, r²SCAN DFPT Γ-point phonons, permittivity and Born charges with their ground state (60 atoms, 24 k-points, further k-points of its own for the field's response): 12 min on 16 vCPUs (AMD EPYC).", "pydefect, finite-size charge corrections, 17 runs: 2 to 4 s each on 4 vCPUs (AMD EPYC), summing to 47 s.", "Its runs, timed or not, include those on the perfect crystal, and the semilocal search for the defect's structures."]}}